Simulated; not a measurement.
{"formula": "ZnC6H2O4N2·2H2O", "space_group": "P-1", "property": "lattice thermal conductivity", "of": {"temperature_K": 600}, "method": {"name": "the phonons' Boltzmann equation with three-phonon, four-phonon and isotope scattering, and wave-like tunnelling between branches, on forces from r²SCAN+rVV10", "program": "The DFT code, phono3py 4.13 and FourPhonon 1.3, with our own scripts for the force constants", "known_error": "In our tests near 300 K, some in PBEsol, crystals that were too anharmonic for this method or had imaginary modes came out at 0.3 to 4 times the measured value."}, "notes": ["An element's sites are numbered in the order in which the structure lists them.", "Wavevectors q are in the reciprocal axes of the conventional cell.", "The remaining notes are on the crystal's structure and ground state.", "The gap in r²SCAN+rVV10 is typically 20 to 30% too narrow, by our tests."], "caution": "Some of these results are doubtful; see the notes after them.", "structure": {"cell": {"a": 4.973, "b": 6.392, "c": 7.007, "alpha": 100.38, "beta": 102.99, "gamma": 112.57}, "sites": [["Zn", "1a", 0, 0, 0], ["C", "2i", 0.0938, 0.8758, 0.3796], ["C", "2i", 0.1058, 0.8575, 0.576], ["C", "2i", 0.2151, 0.7454, 0.247], ["O", "2i", 0.1916, 0.7724, 0.0697], ["O", "2i", 0.3351, 0.6288, 0.3233], ["O", "2i", 0.4365, 0.287, 0.1323], ["N", "2i", 0.0132, 0.9832, 0.695], ["H", "2i", 0.1978, 0.7459, 0.6371], ["H", "2i", 0.4274, 0.436, 0.1912], ["H", "2i", 0.4182, 0.6934, 0.9452]], "relaxed_in": "r²SCAN+rVV10", "starting_structure": "a measured one from the Crystallography Open Database"}, "values": {"conductivity_W_per_m_K": null}, "ground_state": {"method": "r²SCAN+rVV10", "program": "dft", "energy_above_hull_meV_per_atom": 150, "magnetic_order": "none"}, "notes_on_the_results": {"notes": ["The conductivity isn't settled, since the calculation gives its phonons a mean width of 25.3% of their frequencies, counting none as over 100%, which is too wide for the method, whose limit is 8%. That width may be the method's error, since the crystal has stiff bonds, with phonons up to 3433 cm⁻¹, and where such bonds swing, as in a molecular ion, this method can overstate four-phonon scattering. Without four-phonon scattering, whose calculated rates are unsure once they are so high, the mean width would be 4.4%. The fitted force constants give no imaginary phonon.", "Much of the heat would pass by tunnelling between modes, which this method overestimates in a crystal of weakly bound layers, chains or molecules. The solution itself came to 1.90 W/(m K), as a mean over directions. That and the figures below may be far off, and count as no values. In our tests, crystals that were too anharmonic mostly came out at 0.4 to 0.9 times their measured conductivities, but CuI at 4 times. The force constants were fitted to the forces in 142 randomly displaced supercells, with Born charges found by perturbation theory with r²SCAN.", "By direction, the solution came to 2.26 W/(m K) along a, 2.17 along b and 2.30 along c, and its principal values are 0.63, 1.76 and 3.32. The lowest lies 23° from the normal to b and c. The lowest isn't settled, since much of it is tunnelling between modes, which this method overestimates across weakly bound layers or chains. The middle principal value, 1.76, may be too high, since 76% of it is tunnelling between modes, which this method overestimates across weakly bound chains or molecules.", "The heat capacity is 3.12 MJ/(m³ K). In displacements as large as classical thermal motion's, the cubic forces are 19% of the harmonic ones. The strongest bonds set that figure, which says little of a loosely held atom. Over all the modes, most of which carry little heat, the phonons' widths are on average 25.3% of their frequencies, and would be 4.4% without four-phonon scattering. Four-phonon collisions make 47% of the scattering of those that carry the heat.", "Half of the heat is carried by phonons below 58 cm⁻¹, and nine tenths below 231, in a spectrum that reaches 3433 and whose widest gap runs from 1707 to 3187. Half is carried by free paths of over 5.3 nm, in modes that hold 0.45% of the heat capacity. Half is carried by phonons that are faster than 2.7 km/s, and half by those that live longer than 1.3 ps. These medians follow whichever modes still carry the heat, so more scattering can raise them.", "By frequency, in steps of 50 cm⁻¹ from zero, the shares of the heat are 47, 34, 5, 2, 3, 4 and 2%, with 3% above 350. By branch, counted from the lowest at each wavevector, the first 6 carry 22, 23, 35, 3, 0 and 1%, and the other 57 together 16%.", "These are the 8 modes with the largest shares of the heat on this mesh of 315 wavevectors, each with its number of equivalent wavevectors, its frequency, speed and lifetime, and their joint share: branch 3 at q = (1/9, 0, 0), ×2, 33 cm⁻¹, 6.3 km/s, 5.2 ps, 8.1%; branch 3 at q = (0, 1/7, 0), ×2, 39 cm⁻¹, 6.5 km/s, 3.0 ps, 5.0%; branch 3 at q = (0, 0, 1/5), ×2, 69 cm⁻¹, 7.3 km/s, 1.3 ps, 3.4%; branch 1 at q = (1/9, 0, 0), ×2, 18 cm⁻¹, 2.3 km/s, 12 ps, 2.5%; branch 1 at q = (0, 0, 1/5), ×2, 20 cm⁻¹, 2.1 km/s, 9.7 ps, 2.1%; branch 1 at q = (0, 1/7, 0), ×2, 16 cm⁻¹, 2.3 km/s, 9.5 ps, 2.0%; branch 3 at q = (1/9, −1/7, 0), ×2, 58 cm⁻¹, 6.9 km/s, 1.0 ps, 2.0%; branch 3 at q = (0, 1/7, −1/5), ×2, 62 cm⁻¹, 6.0 km/s, 1.1 ps, 1.8%. The modes nearest Γ also stand for the longer waves that the mesh misses, so their shares, and those of the lowest frequencies, depend on the mesh. The four-phonon rates are sampled at random, so the lifetime and share of a mode that is scattered mostly that way can be far off.", "It would be 37% higher without four-phonon scattering, the same with one isotope of each element, and the same by relaxation times, which treat every collision as resisting the flow. Tunnelling between modes gives 70% of it, or 1.3 W/(m K), which is left out of the shares of the heat above. Our own correction for the longest sound waves, which phono3py's mesh samples poorly, gives 6% of the conductivity. In grains of 100 nm, whose walls scatter every phonon, it is 1.85 W/(m K), or 97% as much. That includes 1.3 W/(m K) of tunnelling, which was calculated again with the walls' scattering added to the modes' widths. Of the heat in those grains, tunnelling aside, half is carried below 60 cm⁻¹ and nine tenths below 242, and the lowest three branches carry 77%. Tunnelling isn't calculated again for the mean values without four-phonon scattering and with one isotope of each element, but is held at 1.3 W/(m K).", "By the fitted force constants, the lowest optical mode at Γ is 104 cm⁻¹, with 44% of its kinetic energy on O (32% on O2), 34% on Zn and 17% on C; and the lowest mode of the waves that double the cell, at q = (0, 0, 1/2), is 36 cm⁻¹, with 43% of its kinetic energy on Zn and 40% on O (17% on O3 and 17% on O1). Under 40 cm⁻¹ the fit can be off by tens of cm⁻¹, and can hide a weak instability. A mode can be low because its atoms are heavy, so these shares needn't show which atom is held most loosely.", "At 600 K its phonons are strongly damped. Heat then also shifts their frequencies, which is left out, and can change the value by a third or more. The widths and the four-phonon share may be too high, and the conductivity too low, since the crystal has stiff bonds, with phonons up to 3433 cm⁻¹, and where such bonds swing, as in a molecular ion, this method can overstate four-phonon scattering. Hydrogen's zero-point motion is large, and its effect on the force constants is left out. In our test, r²SCAN gave LiH 1.5 times its measured conductivity, and NaH 3 times a pressed pellet's.", "A separate calculation of its harmonic spectrum, by frozen waves, found no imaginary mode at its own wavevectors.", "The remaining notes are on the crystal's structure and ground state.", "Its volume ends 6% smaller than in the measured structure from which it began. The calculation leaves out thermal and zero-point expansion."]}, "run_times": {"this_property": ["Drawing of randomly displaced supercells: 4 s on 4 vCPUs (AMD EPYC).", "r²SCAN+rVV10 single point, 136 runs: from 4 s (84 atoms, 4 k-points) to 14 s (105 atoms, 12 k-points) on 16 vCPUs, summing to 18 min.", "r²SCAN+rVV10 single point, 10 runs (63 atoms, 4 k-points): 11 to 17 s each on 4 vCPUs (AMD EPYC), summing to 2.2 min.", "r²SCAN DFPT permittivity and Born charges with their ground state (21 atoms, 96 k-points, further k-points of its own for the field's response): 17 s on 16 vCPUs (AMD EPYC).", "phono3py and FourPhonon, phonon Boltzmann transport with three-phonon scattering and randomly sampled four-phonon processes, after a fit of force constants to given forces (21 atoms, 315 three-phonon q-points): 15 min on 16 vCPUs (AMD EPYC).", "Together these used 9.0 vCPU-hours."]}}